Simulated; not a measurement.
{"formula": "BaLuCuFeO5", "space_group": "P4mm", "property": "surface energy and band edges", "of": {"face": "(2 0 1)", "terminations": ["half a plane of Ba, with CuO2 at 0.51 Å beneath it as cut", "half a plane of Ba, with O at 0.11 Å beneath it as cut"]}, "method": {"name": "r²SCAN+U (U = 2.5 eV on Fe) on a slab", "program": "dft"}, "notes": ["The cut leaves half of one plane on each side, and a face that ends in a whole plane can have very different values.", "The slab's two sides differ, so its energy and stress are their means, and any pair of numbers is in the order of the terminations.", "With a U, the d or f electrons at a face may have several states, and no other was sought.", "The slab is bare and stoichiometric. A learned potential (PET-OMat) chose its cut.", "The remaining notes are on the crystal's structure and ground state.", "r²SCAN binds monovalent Cu in oxides too weakly against divalent Cu and the metal, by about 0.1 eV for each Cu atom in our test against measurement. So it makes Cu₂O unstable against CuO and Cu, though the real one is stable.", "r²SCAN+U can choose the wrong magnetic order, or give one to a crystal that really has none."], "caution": "Some of these results are doubtful; see the notes after them.", "structure": {"cell": {"a": 3.834, "c": 7.784}, "sites": [["Ba", "1a", 0, 0, 0], ["Lu", "1a", 0, 0, 0.4647], ["Cu", "1b", 0.5, 0.5, 0.26], ["Fe", "1b", 0.5, 0.5, 0.7043], ["O", "1b", 0.5, 0.5, 0.9424], ["O", "2c", 0.5, 0, 0.2809], ["O", "2c", 0.5, 0, 0.6346]], "relaxed_in": "r²SCAN+U (U = 2.5 eV on Fe)", "starting_structure": "a calculated one from the Materials Project", "slab": {"atoms": 162, "thickness_A": 16.8, "surface_cell": {"a": 7.67, "b": 16.49, "gamma": 103.4}}}, "values": {"mean_surface_energy_J_per_m2": null, "ionisation_energy_eV": null, "electron_affinity_eV": null}, "ground_state": {"method": "r²SCAN+U", "program": "dft", "energy_above_hull_meV_per_atom": 2, "magnetic_order": "antiferromagnetic"}, "notes_on_the_results": {"notes": ["Those differ slightly, which adds to the error of any difference between the runs, and can by itself fail a check.", "As cut, the slab has an electric field inside, from a polar cut or from charge that passes between its sides, and it wasn't relaxed. Another termination of this face needn't have one. Such a field tilts a slab's levels, and makes its energy depend on its thickness. So its figures are unreliable, and none is given as a value.", "The cut breaks 11.4 Ba–O (2.75 to 2.91 Å), 6.5 Lu–O (2.33 to 2.39 Å), 4.9 Cu–O (1.92 to 2.47 Å) and 3.3 Fe–O (1.99 Å) bonds per nm², besides 4.9 Ba–O (3.43 Å) contacts, for the two new faces together.", "The remaining notes are on the crystal's structure and ground state.", "The crystal has moments on Cu, which has no U, and in our tests on such compounds the gap in r²SCAN+U was typically a third of HSE06's."], "on_the_method": {"known_error": "None applies, since it gives no value."}}, "run_times": {"this_property": ["The learned potential PET-OMat, first guess at the structure, which DFT may not use (18 atoms): 13 s on 4 vCPUs (AMD EPYC).", "The learned potential PET-OMat, screening and relaxations of candidate slabs, 8 runs: from 9 s (at most 96 atoms) to 4.1 min (at most 96 atoms, 9 faces) on 16 vCPUs, summing to 15 min.", "r²SCAN+U single point, 21 runs (spin-polarised): from 38 s (18 atoms, 192 k-points) to 22 min (90 atoms, 32 k-points, cell with vacuum) on 16 vCPUs, summing to 2.5 h.", "r²SCAN+U single point, 7 runs (spin-polarised, cell with vacuum): from 7.2 min (144 atoms, 32 k-points) to 65 min (162 atoms, 32 k-points) on 32 vCPUs, summing to 2.7 h.", "r²SCAN+U single point, 3 runs (18 atoms, spin-polarised): from 1.9 min (144 k-points) to 3.2 min (160 k-points) on 4 vCPUs (Intel Xeon), summing to 7.4 min.", "r²SCAN+U single point (90 atoms, 16 k-points, spin-polarised, cell with vacuum): 46 min on 16 vCPUs (Intel Xeon).", "r²SCAN+U single point (90 atoms, 64 k-points, spin-polarised, cell with vacuum): 2.3 h on 32 vCPUs (Intel Xeon).", "r²SCAN+U relaxation in a fixed cell, 2 runs (90 atoms, spin-polarised, cell with vacuum): 12 min (15 k-points, 6 steps) and 14 min (6 k-points, 7 steps) on 16 vCPUs (Intel Xeon).", "r²SCAN+U relaxation in a fixed cell (144 atoms, 15 k-points, spin-polarised, cell with vacuum, 7 steps): 21 min on 32 vCPUs (Intel Xeon).", "HSE06 single point with band energies (18 atoms, 32 k-points, bands at 2 k-points, spin-polarised): 55 s on 16 vCPUs (Intel Xeon).", "r²SCAN+U single point with band energies, 2 runs (18 atoms, bands at 1 k-point, spin-polarised): 9 s (32 k-points) and 19 s (147 k-points) on 4 vCPUs (AMD EPYC).", "HSE06 single point (90 atoms, 6 k-points, spin-polarised, cell with vacuum): 13 min on 32 vCPUs (Intel Xeon).", "Together these used 243 vCPU-hours.", "These runs were for 9 cuts of its faces together."]}}